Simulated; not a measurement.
{"formula": "Cu3VS4", "space_group": "P-43m", "property": "relaxed structure and ground state", "method": {"name": "rVV10", "program": "VASP 6.6.1", "in_general": "The crystal is relaxed with density functional theory in VASP, a plane-wave PAW code, using rVV10, a nonlocal van der Waals functional, with spin. DFT starts from a learned potential's guess (PET-MAD or PET-OMat) where that lies near the starting structure, and from the starting structure too where the guess goes far. A few collinear magnetic orders are tried wherever a moment survives, and the relaxation keeps the starting symmetry unless such an order lowers it. All this is at 0 K, for perfectly ordered crystals, without zero-point energy, spin–orbit coupling or a Hubbard U. VASP gives the energies, forces and stresses, and our own optimiser moves the atoms and the cell, with the stress corrected for the finite cutoff."}, "structure": {"cell": {"a": 5.419}, "sites": [["Cu", "3c", 0, 0.5, 0.5], ["V", "1b", 0.5, 0.5, 0.5], ["S", "4e", 0.2612, 0.2612, 0.2612]], "relaxed_in": "rVV10", "starting_structure": "a measured one from the Crystallography Open Database", "before_relaxation": {"space_group": "P-43m", "cell": {"a": 5.391}, "sites": [["Cu", "3c", 0, 0.5, 0.5], ["V", "1b", 0.5, 0.5, 0.5], ["S", "4e", 0.2628, 0.2628, 0.2628]]}}, "values": {"volume_Å3_per_atom": 19.89, "density_g_per_cm3": 3.86, "formation_energy_eV_per_atom": -0.598, "band_gap_eV": 0.99, "least_direct_gap_eV": 1.32, "magnetic_order": "none"}, "measured": ["Measured at an unlisted temperature: a = 5.391 Å (Trojer, American Mineralogist 51, 890, 1966; COD 9000142). The relaxed volume is 1.6% larger. In the measured cell, the relaxed fractional coordinates put every atom within 0.02 Å of its measured place."], "notes_on_the_results": {"notes": ["Relaxed Cu₃VS₄: space group P-43m, 8 atoms in the primitive cell, 19.89 Å³ per atom, 3.86 g/cm³", "Neighbours: Cu has 4 S at 2.31 Å and 2 V at 2.71 Å [CuS₄ tetrahedron, angles 105 to 112°]. V has 4 S at 2.24 Å and 6 Cu at 2.71 Å [VS₄ tetrahedron]. S has 1 V at 2.24 Å and 3 Cu at 2.31 Å. The shortest Cu–Cu distance is 3.83 Å.", "Formation energy: −0.598 eV per atom, from fcc Cu (space group Fm-3m), bcc V (space group Im-3m) and orthorhombic S₈ (space group Fddd).", "Magnetism: no moments survive from a start with parallel spins.", "Band gap (rVV10): 0.99 eV, indirect, from R to X. The least direct gap is 1.32 eV, at a point near k = (0.5, 0.5, 0.18). Here k is in the reciprocal axes of the conventional cell."]}, "run_times": {"this_calculation": ["VASP, rVV10 single point, 2 runs (8 atoms): 26 s (32 k-points, spin-polarised, light settings) and 32 s (128 k-points) on 16 vCPUs.", "The learned potential PET-OMat, finite-difference Hessian to precondition DFT's relaxation (8 atoms): 9 s on 4 vCPUs (AMD EPYC).", "VASP, rVV10 relaxation (8 atoms, 54 k-points, 3 steps): 59 s on 16 vCPUs (AMD EPYC).", "VASP, rVV10 single point with band energies (8 atoms, 128 k-points, bands at 71 k-points): 81 s on 16 vCPUs (Intel Xeon).", "Together these used 53 vCPU-minutes."]}}